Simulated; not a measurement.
{"formula": "ZrO2", "space_group": "Pca2_1", "property": "a dopant's or impurity's charge states, levels and formation energy", "of": {"defect": "P on O's site", "site": ["O", "4a", 0.1342, 0.4323, 0.3583]}, "series": ["Guests on O's site in ZrO2 (Pca2_1)", "P on O's site in different crystals"], "results": {"r²SCAN": {"method": {"name": "r²SCAN supercell at one k-point, searched from several starting structures in PBEsol, corrected for its size, and set against HSE06's band edges, with the energies of the states that are stable or nearly so from a larger supercell of 192 atoms", "program": "VASP 6.6.1 for the supercells and the alignment of the band edges, and our DFT code for the host's permittivities, gap in HSE06 and competing phases, with our own scripts for the search, the relaxations and the size correction", "known_error": "As it's run here, 23 levels of single acceptors were 0.20 eV from measured ones on average, or 48% of their mean depth, and mostly too deep. It gave no value for 1 more, which may be the harder ones. The tests of the method as it's run here weren't blind: the calculation, and our rules for which values count, were refined after results on those cases had been seen, though nothing was fitted to them. With earlier builds and no larger supercell, a blind test missed our pass mark on 15 acceptors, whose depths were 0.20 eV from measured ones on average (75% of the mean depth), and mostly too large. Formation energies were checked only for 8 interstitial 3d metals in Si, and were 0.43 eV (16%) from measured ones on average, and mostly too low.", "formation_energies": "They are VASP's, all lowered by 0.16 eV, which is our DFT code's difference from it on single points at a charge of +3, each with its own elements. That is because VASP's PAW files here are lighter."}, "values": {"host_band_gap_in_HSE06_eV": 5.5, "stable_charges": [5, 3, 1, -1], "further_charges_may_be_stable": true, "transition_levels": [{"charges": "+5/+3", "above_valence_band_eV": 2.51, "below_conduction_band_eV": 2.99}, {"charges": "+3/+1", "above_valence_band_eV": 2.83, "below_conduction_band_eV": 2.67}, {"charges": "+1/-1", "above_valence_band_eV": 3.21, "below_conduction_band_eV": 2.29}], "formation_energy_with_fermi_level_at_valence_band_top_eV": {"+5": -9.67, "+4": -6.55, "+3": -4.65, "+2": -1.4, "+1": 1.01, "0": 4.33, "-1": 7.42}, "formation_energy_with_fermi_level_in_mid_gap_eV": 3.59, "growth_for_these_energies": {"favours_the_defect": "most", "chemical_potentials_from_elements_at_0_K_eV": {"P": -0.14, "O": -4.1}, "in_equilibrium_with": ["solid ZrP₂ from the Materials Project"]}}, "bader_charges": {"method": "Bader's partition of r²SCAN's density in our DFT code, on VASP's structures and spins, in units of e. They are usually much smaller than formal charges.", "by_the_cell's_charge": {"+5": {"guest": 2.32, "atom_that_it_replaces": -1.34, "nearest_neighbours": [{"element": "O", "count": 3, "mean_charge": -1.52, "in_the_perfect_crystal": -1.34}]}, "+3": {"guest": 1.1, "atom_that_it_replaces": -1.34, "nearest_neighbours": [{"element": "O", "count": 2, "mean_charge": -1.48, "in_the_perfect_crystal": -1.34}]}, "+1": {"guest": -0.22, "atom_that_it_replaces": -1.34, "nearest_neighbours": [{"element": "O", "count": 1, "mean_charge": -1.43, "in_the_perfect_crystal": -1.35}]}, "−1": {"guest": -1.32, "atom_that_it_replaces": -1.34, "nearest_neighbours": [{"element": "Zr", "count": 4, "mean_charge": 2.53, "in_the_perfect_crystal": 2.69}, {"element": "O", "count": 5, "mean_charge": -1.34, "in_the_perfect_crystal": -1.35}]}}}, "second_code": {"method": "Our DFT code repeated the stable states in r²SCAN as single points on VASP's structures and spins, with its own PAW files and its own energies of the elements. It then searched each for a lower electronic state, with the spin free and the atoms held. The structures, the band edges, any change in a larger supercell and any hydrogen-like estimate are taken from the first calculation, so those aren't checked.", "levels_above_valence_band": {"(+5/+3)": {"VASP_eV": 2.51, "dft_eV": 2.54, "difference_as_percent_of_the_gap": 0.6}, "(+3/+1)": {"VASP_eV": 2.83, "dft_eV": 2.84, "difference_as_percent_of_the_gap": 0.2}, "(+1/−1)": {"VASP_eV": 3.21, "dft_eV": 3.21, "difference_as_percent_of_the_gap": 0.1}}, "formation_energy_from_the_elements_in_mid_gap": {"VASP_eV": 7.72, "dft_eV": 7.56, "difference_as_percent": -2.1}, "search_by_charge": {"+5": "It found no state more than 0.05 eV lower.", "+3": "It found no state more than 0.05 eV lower.", "+1": "It found no state more than 0.05 eV lower.", "−1": "It found no state more than 0.05 eV lower."}}, "g0w0": {"method": "Our DFT code ran G₀W₀ from r²SCAN, without spin–orbit coupling, on the host's own cell, with a k-mesh of 3×3×3, and on the defect's closed shells, with the supercell's 96 sites and one k-point. A closed shell's quasiparticle gives the level with the atoms held, and our own code corrects that for the cell's size, taking its charge as a point. VASP's energy of the relaxation that follows is added where an electron leaves, and subtracted where one arrives. A level that takes several electrons at once is the mean of its steps. These levels weren't converged in the cell's size or checked against measurements, and a d or f level can depend strongly on the functional from which G₀W₀ starts.", "host's_gap_eV": 5.74, "levels": {"(+5/+3)": {"r²SCAN's_level_as_percent_of_HSE06's_gap": 46, "G₀W₀'s_level_above_its_valence_band_eV": 2.57, "as_percent_of_its_gap": 45, "steps": [{"from_charge": 5, "to_charge": 4, "G₀W₀'s_level_with_the_atoms_held_eV": 4.62, "change_in_a_larger_supercell_eV": -0.14}, {"from_charge": 3, "to_charge": 4, "G₀W₀'s_level_with_the_atoms_held_eV": 1.04, "change_in_a_larger_supercell_eV": -0.15}]}, "(+3/+1)": {"r²SCAN's_level_as_percent_of_HSE06's_gap": 51, "G₀W₀'s_level_above_its_valence_band_eV": 2.89, "as_percent_of_its_gap": 50, "steps": [{"from_charge": 3, "to_charge": 2, "G₀W₀'s_level_with_the_atoms_held_eV": 4.84, "change_in_a_larger_supercell_eV": -0.1}, {"from_charge": 1, "to_charge": 2, "G₀W₀'s_level_with_the_atoms_held_eV": 1.27, "r²SCAN's_relaxation_energy_eV": 1.06, "change_in_a_larger_supercell_eV": 0.01}]}, "(+1/−1)": {"r²SCAN's_level_as_percent_of_HSE06's_gap": 58, "G₀W₀'s_level_above_its_valence_band_eV": 3.28, "as_percent_of_its_gap": 57, "steps": [{"from_charge": 1, "to_charge": 0, "G₀W₀'s_level_with_the_atoms_held_eV": 5.07, "change_in_a_larger_supercell_eV": -0.01}, {"from_charge": -1, "to_charge": 0, "G₀W₀'s_level_with_the_atoms_held_eV": 2.18, "r²SCAN's_relaxation_energy_eV": 0.9}]}}}}, "HSE06": {"method": {"name": "HSE06 supercell at one k-point, with the atoms relaxed from where r²SCAN left them after a search in PBEsol, and corrected for its size, with r²SCAN's changes of energy in a larger supercell of 192 atoms", "program": "Our DFT code, after the semilocal runs in VASP 6.6.1, with our own scripts for the search, the relaxations and the size correction", "known_error": "As it's run here, 22 levels of single acceptors were 0.12 eV from measured ones on average, or 29% of their mean depth. It gave no value for 2 more, which may be the harder ones. The tests of the method as it's run here weren't blind: the calculation, and our rules for which values count, were refined after results on those cases had been seen, though nothing was fitted to them."}, "values": {"host_band_gap_eV": 5.53, "stable_charges": [5, 3, 1, -1], "further_charges_may_be_stable": true, "transition_levels": [{"charges": "+5/+3", "above_valence_band_eV": 2.62, "below_conduction_band_eV": 2.9}, {"charges": "+3/+1", "above_valence_band_eV": 2.95, "below_conduction_band_eV": 2.58}, {"charges": "+1/-1", "above_valence_band_eV": 3.31, "below_conduction_band_eV": 2.22}]}}, "DD-RSH-CAM": {"method": {"name": "DD-RSH-CAM supercell at one k-point, with the atoms relaxed from where r²SCAN left them after a search in PBEsol, and corrected for its size, with r²SCAN's changes of energy in a larger supercell of 192 atoms", "program": "Our DFT code, after the semilocal runs in VASP 6.6.1, with our own scripts for the search, the relaxations and the size correction", "known_error": "As it's run here, 20 levels of single acceptors were 0.53 eV from measured ones on average, or 122% of their mean depth, and mostly too deep. We count that as a miss. It gave no value for 4 more, which may be the harder ones. The tests of the method as it's run here weren't blind: the calculation, and our rules for which values count, were refined after results on those cases had been seen, though nothing was fitted to them."}, "values": {"host_band_gap_eV": 6.48, "stable_charges": [5, 3, 1, -1], "further_charges_may_be_stable": true, "transition_levels": [{"charges": "+5/+3", "above_valence_band_eV": 3.32, "below_conduction_band_eV": 3.16}, {"charges": "+3/+1", "above_valence_band_eV": 3.62, "below_conduction_band_eV": 2.85}, {"charges": "+1/-1", "above_valence_band_eV": 3.94, "below_conduction_band_eV": 2.54}]}}}, "formation_energy_from_the_elements_in_mid_gap": {"about": "The guest comes from its element at 0 K, and any atom that it replaces returns to its own, so no compound limits their chemical potentials. The Fermi level is in the middle of HSE06's gap, and each method has its own lowest charge there. The elements have r²SCAN's structures and magnetic orders in each method, but for weak moments and moves worth under 0.05 eV, and any change that r²SCAN found in a larger supercell is added in each. Unless it's noted otherwise, the r²SCAN and rev-vdW-DF2 values are VASP's, shifted by our DFT code's difference from it on single points in r²SCAN. The HSE06 value comes from the same code and supercells as its levels, with no dispersion forces. The rev-vdW-DF2 value comes from single points in VASP on r²SCAN's structures and spins, at each charge within 0.5 eV of the lowest in r²SCAN. HSE06's and rev-vdW-DF2's formation energies haven't been checked against measurements. The charge in mid-gap is +3 in r²SCAN, +3 in HSE06, +1 in rev-vdW-DF2.", "r²SCAN": {"program": "VASP, shifted towards our DFT code", "charge": 3, "energy_eV": 7.56}, "HSE06": {"program": "our DFT code", "charge": 3, "energy_eV": 7.07, "by_charge_with_fermi_level_at_valence_band_top_eV": {"+5": -6.47, "+3": -1.23, "+1": 4.68, "−1": 11.29}}, "rev-vdW-DF2": {"program": "VASP, shifted towards our DFT code", "charge": 1, "energy_eV": 7.48}, "agreement": {"on_the_sign": "they agree", "spread_eV": 0.49, "spread_as_percent_of_the_mean_size": 7}}, "explaining_quantities": {"about": "These are for the first supercell, and the charges that came out stable, except those whose energy is only an estimate. Each functional relaxes from the last one's structure, and stops once it's predicted to gain under 8 meV more (16 in r²SCAN, after its first step), so distances may be a few hundredths of an Å off its own minimum, or still the last one's. One k-point can split bonds that should be equal, by as much as 6% for a soft centre in a narrow gap, and so a splitting of that size doesn't show a real distortion. A guest's move off its site may be false too. Orbitals are Kohn–Sham ones at the supercell's one k-point, which misses the band edges, and count from that functional's own valence-band top with no correction for the cell's charge, so they aren't transition levels. The nearest atoms needn't all be bonded.", "host_band_edges_on_r²SCAN's_structure_with_the_mean_potentials_aligned": {"r²SCAN": {"valence_band_top_eV": 0.0, "conduction_band_bottom_eV": 4.39}, "HSE06": {"valence_band_top_eV": -0.73, "conduction_band_bottom_eV": 4.77}}, "host_static_permittivity_in_r²SCAN_principal_values": [21.9, 27.6, 28.1], "r²SCAN": {"moments_and_shares": "within VASP's atomic spheres", "nearest_atoms_of_the_replaced_atom_Å": {"Zr": [2.04, 2.16, 2.16], "O": [2.54]}, "by_charge": {"+5": {"nearest_atoms_Å": {"O": [1.6], "Zr": [2.58]}, "guest_off_its_site_Å": 1.23, "largest_move_of_a_host_atom_Å": 0.61, "the_cell's_moment_μB": 0, "highest_filled_orbital": {"eV": -0.16, "percent_on_the_guest": 0}, "lowest_empty_orbital": {"eV": 3.91, "percent_on_the_guest": 6}}, "+3": {"nearest_atoms_Å": {"Zr": [2.37, 2.48]}, "largest_move_of_a_host_atom_Å": 0.66, "the_cell's_moment_μB": 0, "highest_filled_orbital": {"eV": 1.37, "percent_on_the_guest": 32}, "lowest_empty_orbital": {"eV": 3.93, "percent_on_the_guest": 6}}, "+1": {"nearest_atoms_Å": {"O": [1.74], "Zr": [2.47, 2.54, 2.55]}, "guest_off_its_site_Å": 0.76, "largest_move_of_a_host_atom_Å": 0.6, "the_cell's_moment_μB": 0, "highest_filled_orbital": {"eV": 1.29, "percent_on_the_guest": 32}, "lowest_empty_orbital": {"eV": 3.9, "percent_on_the_guest": 12}}, "-1": {"nearest_atoms_Å": {"Zr": [2.37, 2.43, 2.52, 2.8], "O": [2.65, 2.7, 2.77, 2.84, 2.89, 2.92]}, "guest_off_its_site_Å": 0.62, "largest_move_of_a_host_atom_Å": 0.32, "the_cell's_moment_μB": 0, "highest_filled_orbital": {"eV": 1.85, "percent_on_the_guest": 40}, "lowest_empty_orbital": {"eV": 4.39, "percent_on_the_guest": 0}}}}, "HSE06": {"moments_and_shares": "Hirshfeld's and Voronoi's, in our DFT code", "nearest_atoms_of_the_replaced_atom_Å": {"Zr": [2.04, 2.15, 2.16], "O": [2.54]}, "by_charge": {"+5": {"nearest_atoms_Å": {"O": [1.6], "Zr": [2.57]}, "guest_off_its_site_Å": 1.2, "largest_move_of_a_host_atom_Å": 0.63, "the_cell's_moment_μB": 0, "highest_filled_orbital": {"eV": -0.14, "percent_on_the_guest": 4}, "lowest_empty_orbital": {"eV": 5.08, "percent_on_the_guest": 17}}, "+3": {"nearest_atoms_Å": {"O": [1.65], "Zr": [2.37, 2.48]}, "largest_move_of_a_host_atom_Å": 0.66, "the_cell's_moment_μB": 0, "highest_filled_orbital": {"eV": 1.68, "percent_on_the_guest": 40}, "lowest_empty_orbital": {"eV": 5.03, "percent_on_the_guest": 16}}, "+1": {"nearest_atoms_Å": {"O": [1.72], "Zr": [2.48, 2.55, 2.55]}, "guest_off_its_site_Å": 0.78, "largest_move_of_a_host_atom_Å": 0.62, "the_cell's_moment_μB": 0, "highest_filled_orbital": {"eV": 1.65, "percent_on_the_guest": 41}, "lowest_empty_orbital": {"eV": 5.11, "percent_on_the_guest": 22}}, "-1": {"nearest_atoms_Å": {"Zr": [2.38, 2.45, 2.53, 2.8], "O": [2.65, 2.7, 2.75, 2.82, 2.87, 2.92, 2.96]}, "guest_off_its_site_Å": 0.64, "largest_move_of_a_host_atom_Å": 0.33, "the_cell's_moment_μB": 0, "highest_filled_orbital": {"eV": 2.3, "percent_on_the_guest": 49}, "lowest_empty_orbital": {"eV": 5.53, "percent_on_the_guest": 1}}}}, "DD-RSH-CAM": {"moments_and_shares": "Hirshfeld's and Voronoi's, in our DFT code", "nearest_atoms_of_the_replaced_atom_Å": {"Zr": [2.04, 2.13, 2.17], "O": [2.54]}, "by_charge": {"+5": {"nearest_atoms_Å": {"Zr": [2.56]}, "guest_off_its_site_Å": 1.17, "largest_move_of_a_host_atom_Å": 0.68, "the_cell's_moment_μB": 0, "highest_filled_orbital": {"eV": -0.03, "percent_on_the_guest": 22}, "lowest_empty_orbital": {"eV": 6.06, "percent_on_the_guest": 15}}, "+3": {"nearest_atoms_Å": {"O": [1.63], "Zr": [2.37, 2.49]}, "guest_off_its_site_Å": 1.18, "largest_move_of_a_host_atom_Å": 0.66, "the_cell's_moment_μB": 0, "highest_filled_orbital": {"eV": 2.03, "percent_on_the_guest": 41}, "lowest_empty_orbital": {"eV": 5.92, "percent_on_the_guest": 16}}, "+1": {"nearest_atoms_Å": {"O": [1.7], "Zr": [2.49, 2.54, 2.55]}, "guest_off_its_site_Å": 0.79, "largest_move_of_a_host_atom_Å": 0.64, "the_cell's_moment_μB": 0, "highest_filled_orbital": {"eV": 1.98, "percent_on_the_guest": 43}, "lowest_empty_orbital": {"eV": 6.08, "percent_on_the_guest": 22}}, "-1": {"nearest_atoms_Å": {"Zr": [2.39, 2.46, 2.52, 2.84], "O": [2.64, 2.71, 2.75, 2.83, 2.86, 2.93]}, "guest_off_its_site_Å": 0.64, "largest_move_of_a_host_atom_Å": 0.35, "the_cell's_moment_μB": 0, "highest_filled_orbital": {"eV": 2.66, "percent_on_the_guest": 51}, "lowest_empty_orbital": {"eV": 6.46, "percent_on_the_guest": 1}}}}}, "structure": {"host": {"relaxed_in": "r²SCAN", "relaxed_by": "our DFT code", "cell": {"a": 5.286, "b": 5.072, "c": 5.097}, "sites": [["Zr", "4a", 0.0306, 0.2335, 0], ["O", "4a", 0.1342, 0.4323, 0.3583], ["O", "4a", 0.2294, 0.9637, 0.7512]], "starting_structure": "a calculated one from the Materials Project"}, "defect_in_r²SCAN": {"supercell_vectors_Å": [[10.572, 0.0, 0.0], [5.286, -10.144, 0.0], [5.286, 0.0, -10.195]], "the_16_nearest_atoms_from_the_guest_by_charge_Å": {"+5": [["O", 1.49, -0.09, 0.51], ["O", 0.22, -0.49, -1.48], ["O", -0.19, 1.59, -0.06], ["Zr", 1.56, 1.3, -1.6], ["Zr", -1.97, 1.09, 1.45], ["Zr", 1.08, -2.01, 1.48], ["Zr", -1.62, -1.84, -1.38], ["O", -0.17, -2.92, 0.02], ["O", 0.3, -0.73, 2.95], ["O", -2.3, -0.07, -2.08], ["O", -0.38, 1.99, 2.5], ["O", -0.23, 1.97, -2.61], ["O", -3.37, -0.11, 0.49], ["O", 2.49, 2.33, -0.08], ["O", 3.03, 0.04, -2.03], ["O", -2.81, 2.4, 0.01]], "+3": [["O", 0.44, -0.34, 1.54], ["O", 1.5, 0.17, -0.65], ["Zr", 1.19, -2.05, -0.12], ["Zr", -1.86, 1.64, -0.01], ["O", -0.13, 2.29, -1.36], ["O", -0.27, 2.37, 1.27], ["O", -2.18, 0.3, 1.74], ["O", -0.22, -2.86, 1.22], ["Zr", -1.37, -1.44, 2.5], ["Zr", 1.38, 1.38, 2.56], ["O", -0.15, -2.88, -1.44], ["Zr", 1.3, 1.31, -2.68], ["O", 0.42, -0.45, -3.22], ["Zr", -1.36, -1.51, -2.72], ["O", -3.31, 0.34, -0.79], ["O", 3.08, 0.3, 1.79]], "+1": [["O", -1.14, -1.09, -0.72], ["Zr", -0.48, 2.38, 0.42], ["Zr", 0.06, -0.59, -2.47], ["Zr", 2.41, -0.74, 0.35], ["O", 1.28, -2.04, -1.0], ["O", -2.3, 1.32, -0.26], ["O", -1.63, -1.6, 1.64], ["O", 1.79, 0.39, 2.16], ["O", -0.89, 1.28, 2.38], ["Zr", 0.0, -0.54, 2.81], ["O", 1.14, -2.11, 1.67], ["Zr", -0.29, -2.95, 0.4], ["Zr", -3.06, -0.48, 0.42], ["O", -0.92, 1.12, -2.91], ["O", 3.06, 1.07, -0.36], ["O", 1.17, 3.1, -0.9]], "-1": [["Zr", -0.62, 2.26, 0.36], ["Zr", 2.27, -0.81, 0.3], ["Zr", -0.23, -0.78, -2.38], ["O", 1.1, -2.16, -1.05], ["O", -1.68, -1.8, -1.11], ["O", -2.49, 1.16, -0.37], ["Zr", -0.16, -0.68, 2.72], ["O", -1.05, 1.15, 2.38], ["O", 1.72, 0.17, 2.31], ["O", 0.98, -2.26, 1.58], ["O", -1.81, -1.76, 1.56], ["Zr", -0.51, -2.99, 0.25], ["O", 2.98, 0.95, -0.42], ["Zr", -3.13, -0.69, 0.25], ["O", 1.02, 2.97, -0.97], ["O", -1.09, 0.97, -2.96]]}}}, "notes": {"on all the methods": ["Charges from +5 to −1 were calculated, in a supercell of 96 atoms whose images lie 10.6 Å apart. There, at one mean-value k-point, away from Γ, VASP relaxed 221 defect structures with PBEsol, and then, with r²SCAN, the best at each charge that the defect held. A relaxation stops, often at its first step in the second functional, once it is predicted to gain under 4 meV more in the first or 8 meV in the second (16 after its first step), and that gain is counted. One that runs out of steps may have up to 50 meV left. The size correction (after Kumagai and Oba) uses a static permittivity of 22 to 28 by axis. Of the structures in PBEsol, 64 began from random distortions on the reported site, at charges of +5, +3, +2, +1, 0 and −1. Where PBEsol left other forms near the best there, the lowest few were relaxed in r²SCAN too. Last, 13 in PBEsol began from the best structure of a nearby charge. That stage found no clearly lower state that is counted. Since the first supercell's size can decide between close structures, three more of them, at a charge of +5, were relaxed in r²SCAN in a larger one too. No clearly lower state came of that. Each of two sites of O had its own search through the charges. The numbers here are for the site O1, on which the defect costs least in r²SCAN, to within 0.05 eV, at a charge of +1.", "The levels on the other site are only for information, and are from r²SCAN's energies in the first supercell, counted from HSE06's valence-band top. On O2 it costs 0.50 eV less in mid-gap, and has (+5/+3) at 2.97 eV; (+3/+1) at 3.15 eV; (+1/−1) at 3.35 eV.", "Only the nearest neighbours are listed, so longer bonds may be left out.", "An element's sites are numbered in the order in which the structure lists them.", "Every value leaves out spin–orbit coupling, which in r²SCAN hardly changes the host's gap.", "The host was relaxed with its symmetry kept. On a coarser k-mesh that both codes took, VASP's gap with the supercell's PAW files differs from our DFT code's in HSE06 by +0.004 eV (+0.1%), and in DD-RSH-CAM by +0.013 eV (+0.2%).", "DD-RSH-CAM's share of exact exchange comes from the electronic permittivity in r²SCAN, and wasn't made self-consistent. Fitted to the screening in the random-phase approximation on r²SCAN's bands, its inverse range is 1.49 Å⁻¹.", "The search can still miss a lower structure. In 91 settled defects of a random sample, twelve further random starting structures at each charge that they held lowered the least energy at some Fermi level by over 0.1 eV in 11, in r²SCAN's first supercell. The median of those falls was 0.4 eV (17% of the gap), and the largest 1.9 eV. Counting unstable charges too, 27 of 424 states fell by over 0.1 eV. This record's values include no such further random structures.", "To scale any error here, 0.1 eV is 1.8% of this crystal's gap in HSE06. The tests and other runs of ours that the methods' notes cite mostly used earlier builds of the programs."], "on r²SCAN": ["Aligned by the mean electrostatic potential, HSE06's valence-band top lies 0.73 eV below r²SCAN's, and its conduction-band bottom 0.38 eV above r²SCAN's, whose gap is 4.39 eV with the supercell's settings. Unless it is said below, a deep level stays put while those edges move, so its depth changes by that edge's shift.", "With r²SCAN, VASP also relaxed the states that are stable or nearly so in a larger supercell, of 192 atoms whose images lie 14.4 Å apart, and corrected them likewise. That changed their energies by +0.40 eV at +5, +0.26 eV at +4, +0.11 eV at +3, 0.00 eV at +2, +0.02 eV at +1, +0.01 eV at 0 and +0.01 eV at −1. The results include those changes, while the structures and the relaxation that follows a capture are the first cell's. Any other charge takes the change of the nearest one that was repeated. Counting from the valence-band top, the first cell alone gave (+5/+3) at 2.66 eV; (+3/+1) at 2.87 eV; (+1/−1) at 3.21 eV. A still larger cell might move (+5/+3) and the formation energy by up to as much again, either way.", "The level (+5/+3) takes more than one electron at once (negative U), and there the charge +4 lies 0.61 eV higher. The level (+3/+1) takes more than one electron at once (negative U), and there the charge +2 lies 0.42 eV higher. The level (+1/−1) takes more than one electron at once (negative U), and there the charge 0 lies 0.11 eV higher.", "At a charge of −1, it has 4 Zr at 2.37 to 2.80 Å and 5 O at 2.65 to 2.89 Å, where O had 3 Zr at 2.04 to 2.16 Å and 5 O at 2.54 to 3.00 Å, and lies 0.6 Å off the site. At a charge of +1, it has 1 O at 1.74 Å, where O had 3 Zr at 2.04 to 2.16 Å (of which 3 Zr are now 2.47 to 2.55 Å away), and lies 0.8 Å off the site.", "Of that relaxation, 0.29 eV is the correction for the cell's size, mostly for the ions' polarisation beyond it. The motion and its forces are only those within the cell. By the forces that set off that motion, the phonons' mean energy is 59 meV, and so the Huang–Rhys factor is 15. That makes the band 0.54 eV wide at half its height in the cold, and 0.60 eV at 300 K. The two states' parabolas cross 1.3 eV up, which is the classical barrier to capture without light. Any error in HSE06's gap passes into these energies. That isn't among the levels above, since the state at a charge of 0 misses being stable by 0.11 eV where it comes nearest. In that state, with one unpaired electron and 51% of the atoms' spin on one P, it has 4 Zr at 2.39 to 2.90 Å and 5 O at 2.62 to 2.85 Å, where O had 3 Zr at 2.04 to 2.16 Å and 4 O at 2.54 to 3.00 Å, and lies 0.5 Å off the site. Stiff modes rule the phonons' mean energy, so the Huang–Rhys factor is a lower bound. The hole is taken from its band's edge, though by this method it first traps itself in this crystal, by 0.52 eV, which would lower the zero-phonon line by as much. In our tests of an earlier version of this method in GaN, emission peaks were 0.15 to 0.9 eV too low, or 4 to 26% of its gap.", "At a charge of +5 the correction for the cell's size is 2.2 eV. It takes the charge as a point, and hasn't been tested here at so high a charge, so what rests on that state is less sure than usual. The search stops at a charge of +5, though the defect may have more electrons to lose. So a level may be missing, and the formation energy too high where the Fermi level is low. Runs beyond it were made, but some didn't settle or moved atoms too far out for this cell.", "O₂ is taken as no richer than at 1000 K and 1 bar, and all else is at 0 K. With the Fermi level less than 1.93 eV above the valence-band top its energy is below zero, so it would form until it had pushed the Fermi level back.", "The size correction reaches 2.2 eV in the first supercell, so the energy at a charge of +5 is less sure. HSE06 often makes so wide a gap too narrow, by a few tenths of an eV or, in the widest, by over 2 eV, so levels may lie further from one edge or both than is given, and one just inside the true gap may be missed. The edges' error also passes into the formation energies of charged states, and of those with a shallow or localised carrier.", "The chemical potentials rest on energies at 0 K in r²SCAN, by our DFT code, of the elements, the host and any competing phases, each relaxed within its symmetry and searched for lower magnetic states in small cells. Those phases were picked from lists of known and predicted crystals by earlier calculations and learned potentials' estimates, so one may have been missed. Unmeasured cells that seem to be only the host with a little of the guest weren't counted.", "The formation energy depends only on the difference between the two chemical potentials, and other pairs may give the same."], "on HSE06": ["Our DFT code then relaxed the perfect cell and seven of the defect's structures in HSE06, on the same lattice. The perfect cell's atoms moved by up to 0.02 Å, which gained 0.05 eV, and the defect's structures were given the same moves beforehand. The valence-band top and the gap of 5.53 eV are HSE06's by our DFT code for the crystal's own cell, whose atoms were relaxed likewise, but on a k-mesh and with its symmetry kept. That widened the gap by 0.03 eV.", "At each structure's end our DFT code searched for a lower electronic state, with the net spin free. The atoms were held in that search, so it can miss a state that is lower only once they have moved. For the states that count it found none more than 0.03 eV lower.", "With r²SCAN, VASP also relaxed the states that are stable or nearly so in a larger supercell, of 192 atoms whose images lie 14.4 Å apart, and corrected them likewise. That changed their energies by +0.40 eV at +5, +0.26 eV at +4, +0.11 eV at +3, 0.00 eV at +2, +0.02 eV at +1, +0.01 eV at 0 and +0.01 eV at −1. HSE06 wasn't run in that cell, and its energies at those charges are given the same changes. A still larger cell might move a level by up to as much again, either way. Any other charge takes the change of the nearest one that was repeated.", "As the Fermi level rises through the gap, the defect's charge goes from +5 to +3, then +1, then −1. (+5/+3) lies 2.62 eV above the valence-band top and 2.90 eV below the conduction-band bottom. It takes more than one electron at once (negative U), and there the charge +4 lies 0.70 eV higher. (+3/+1) lies 2.95 eV above the valence-band top and 2.58 eV below the conduction-band bottom. It takes more than one electron at once (negative U), and there the charge +2 lies 0.53 eV higher. (+1/−1) lies 3.31 eV above the valence-band top and 2.22 eV below the conduction-band bottom. It takes more than one electron at once (negative U), and there the charge 0 lies 0.22 eV higher.", "Counting from the valence-band top, the study from r²SCAN's energies, in HSE06's gap of 5.50 eV on r²SCAN's structure, has (+5/+3) at 2.51 eV; (+3/+1) at 2.83 eV; (+1/−1) at 3.21 eV.", "At a charge of −1, it has 4 Zr at 2.38 to 2.80 Å and 5 O at 2.65 to 2.87 Å, where O had 3 Zr at 2.04 to 2.16 Å and 5 O at 2.54 to 3.00 Å, and lies 0.6 Å off the site. At a charge of +1, it has 1 O at 1.72 Å, where O had 3 Zr at 2.04 to 2.16 Å (of which 3 Zr are now 2.48 to 2.55 Å away), and lies 0.8 Å off the site. At a charge of +5, it has 3 O at 1.59 Å, where O had 3 Zr at 2.04 to 2.16 Å (of which 3 Zr are now 2.69 to 2.83 Å away), and lies 1.2 Å off the site.", "The defect's own relaxation in HSE06 gained 0.04 eV at +5, 0.05 eV at +4, 0.03 eV at +3, 0.04 eV at +2, 0.04 eV at +1, 0.03 eV at 0 and 0.03 eV at −1.", "The following capture's numbers are only for information, and aren't settled, since one of its two states isn't counted as stable. The atoms then move, by 2.1 amu^½ Å in mass-weighted distance, and give 0.87 eV to phonons, so the emission peaks at 2.21 eV. Of that relaxation, 0.30 eV is the correction for the cell's size, mostly for the ions' polarisation beyond it. The motion and its forces are only those within the cell. By the forces that set off that motion, the phonons' mean energy is 60 meV, and so the Huang–Rhys factor is 15. That makes the band 0.54 eV wide at half its height in the cold, and 0.60 eV at 300 K. The two states' parabolas cross 1.4 eV up, which is the classical barrier to capture without light. Any error in HSE06's gap passes into these energies. That isn't among the levels above, since the state at a charge of 0 misses being stable by 0.22 eV where it comes nearest. In that state, with one unpaired electron and 54% of the atoms' spin on one P, it has 3 Zr at 2.40 to 2.54 Å and 5 O at 2.63 to 2.86 Å, where O had 3 Zr at 2.04 to 2.16 Å and 4 O at 2.54 to 3.00 Å, and lies 0.5 Å off the site.", "At a charge of +5 the correction for the cell's size is 1.5 eV. It takes the charge as a point, and hasn't been tested here at so high a charge, so what rests on that state is less sure than usual. The search stops at a charge of +5, though the defect may have more electrons to lose. So a level may be missing where the Fermi level is low. Runs beyond it were made, but some didn't settle or moved atoms too far out for this cell.", "HSE06 often makes so wide a gap too narrow, by a few tenths of an eV or, in the widest, by over 2 eV, so levels may lie further from one edge or both than is given, and one just inside the true gap may be missed."], "on DD-RSH-CAM": ["Our DFT code then relaxed the perfect cell and seven of the defect's structures in DD-RSH-CAM, on the same lattice. The perfect cell's atoms moved by up to 0.06 Å, which gained 0.20 eV, and the defect's structures were given the same moves beforehand. The valence-band top and the gap of 6.48 eV are DD-RSH-CAM's by our DFT code for the crystal's own cell, whose atoms were relaxed likewise, but on a k-mesh and with its symmetry kept. That widened the gap by 0.08 eV. DD-RSH-CAM's share of exact exchange falls from 100% at short range to 20% at long range, which is the inverse of the crystal's electronic permittivity, and is half way between at 0.3 Å. Where a band edge is made of d levels whose shell isn't full, DD-RSH-CAM's gap can be far too wide: by 1 to 3 eV in the monoxides from MnO to NiO (Liu et al., 2020, J. Phys.: Condens. Matter 32, 015502). In our tests it is 0.7 eV too wide in TiO₂, whose shell is empty, and in LiCoO₂, whose cobalt has no moment, it is 6.5 eV where HSE06 gives 4.2.", "At each structure's end our DFT code searched for a lower electronic state, with the net spin free. The atoms were held in that search, so it can miss a state that is lower only once they have moved. For the states that count it found none more than 0.03 eV lower.", "With r²SCAN, VASP also relaxed the states that are stable or nearly so in a larger supercell, of 192 atoms whose images lie 14.4 Å apart, and corrected them likewise. That changed their energies by +0.40 eV at +5, +0.26 eV at +4, +0.11 eV at +3, 0.00 eV at +2, +0.02 eV at +1, +0.01 eV at 0 and +0.01 eV at −1. DD-RSH-CAM wasn't run in that cell, and its energies at those charges are given the same changes. A still larger cell might move a level by up to as much again, either way. Any other charge takes the change of the nearest one that was repeated.", "As the Fermi level rises through the gap, the defect's charge goes from +5 to +3, then +1, then −1. (+5/+3) lies 3.32 eV above the valence-band top and 3.16 eV below the conduction-band bottom. It takes more than one electron at once (negative U), and there the charge +4 lies 0.70 eV higher. (+3/+1) lies 3.62 eV above the valence-band top and 2.85 eV below the conduction-band bottom. It takes more than one electron at once (negative U), and there the charge +2 lies 0.56 eV higher. (+1/−1) lies 3.94 eV above the valence-band top and 2.54 eV below the conduction-band bottom. It takes more than one electron at once (negative U), and there the charge 0 lies 0.24 eV higher.", "Counting from the valence-band top, the study from r²SCAN's energies, in HSE06's gap of 5.5 eV, has (+5/+3) at 2.51 eV; (+3/+1) at 2.83 eV; (+1/−1) at 3.21 eV. That puts (+5/+3) 2.99 eV, (+3/+1) 2.67 eV and (+1/−1) 2.29 eV below HSE06's conduction-band bottom.", "At a charge of −1, it has 4 Zr at 2.39 to 2.84 Å and 5 O at 2.64 to 2.86 Å, where O had 3 Zr at 2.03 to 2.17 Å and 5 O at 2.54 to 3.01 Å, and lies 0.6 Å off the site. At a charge of +1, it has 1 O at 1.70 Å, where O had 3 Zr at 2.03 to 2.17 Å (of which 3 Zr are now 2.49 to 2.55 Å away), and lies 0.8 Å off the site. At a charge of +3, it has 2 O at 1.63 Å and 1 Zr at 2.37 Å, where O had 3 Zr at 2.03 to 2.17 Å (of which 2 Zr are now 2.49 to 3.43 Å away), and lies 1.2 Å off the site. At a charge of +5, it has 3 O at 1.57 Å, where O had 3 Zr at 2.03 to 2.17 Å (of which 3 Zr are now 2.70 to 2.85 Å away), and lies 1.2 Å off the site.", "The defect's own relaxation in DD-RSH-CAM gained 0.15 eV at +5, 0.20 eV at +4, 0.10 eV at +3, 0.13 eV at +2, 0.12 eV at +1, 0.09 eV at 0 and 0.09 eV at −1.", "The following capture's numbers are only for information, and aren't settled, since one of its two states isn't counted as stable. At a charge of −1 the defect can capture a hole from the valence-band top, which frees 3.69 eV. The atoms then move, by 2.2 amu^½ Å in mass-weighted distance, and give 0.85 eV to phonons, so the emission peaks at 2.84 eV. Of that relaxation, 0.31 eV is the correction for the cell's size, mostly for the ions' polarisation beyond it. The motion and its forces are only those within the cell. By the forces that set off that motion, the phonons' mean energy is 60 meV, and so the Huang–Rhys factor is 14. That makes the band 0.53 eV wide at half its height in the cold, and 0.59 eV at 300 K. The two states' parabolas cross 2.4 eV up, which is the classical barrier to capture without light. Any error in DD-RSH-CAM's gap passes into these energies. This capture is at the level (0/−1), 3.69 eV above the valence-band top and 2.79 eV below the conduction-band bottom. That isn't among the levels above, since the state at a charge of 0 misses being stable by 0.24 eV where it comes nearest. In that state, with one unpaired electron and 55% of the atoms' spin on one P, it has 3 Zr at 2.40 to 2.53 Å and 5 O at 2.63 to 2.85 Å, where O had 3 Zr at 2.03 to 2.17 Å and 4 O at 2.54 to 3.01 Å, and lies 0.5 Å off the site.", "At a charge of +5 the correction for the cell's size is 1.5 eV. It takes the charge as a point, and hasn't been tested here at so high a charge, so what rests on that state is less sure than usual. The search stops at a charge of +5, though the defect may have more electrons to lose. So a level may be missing where the Fermi level is low. Runs beyond it were made, but some didn't settle or moved atoms too far out for this cell."]}, "run_times": ["HSE06 single point, with a search for lower states, in our DFT code, 2 runs (96 atoms): 512 to 1,215 s each on 8 vCPUs (AMD EPYC, Intel Xeon).", "HSE06 relaxation, with a search for lower states, in our DFT code, 8 runs (96 atoms): 405 to 2,661 s each on 8 vCPUs (AMD EPYC, Intel Xeon).", "HSE06 band edges of the host in our DFT code (12 atoms): 16 s on 16 vCPUs (AMD EPYC).", "HSE06 relaxation of the host's own cell in our DFT code (12 atoms): 37 s on 8 vCPUs (AMD EPYC).", "HSE06 band edges of the host in our DFT code (12 atoms): 73 s on 8 vCPUs (Intel Xeon).", "DD-RSH-CAM single point, with a search for lower states, in our DFT code, 2 runs (96 atoms): 825 to 909 s each on 8 vCPUs (AMD EPYC).", "DD-RSH-CAM relaxation, with a search for lower states, in our DFT code, 8 runs (96 atoms): 855 to 5,163 s each on 8 vCPUs (AMD EPYC, Intel Xeon).", "DD-RSH-CAM band edges of the host in our DFT code (12 atoms): 26 s on 16 vCPUs (AMD EPYC).", "DD-RSH-CAM relaxation of the host's own cell in our DFT code (12 atoms): 79 s on 8 vCPUs (AMD EPYC).", "DD-RSH-CAM band edges of the host in our DFT code (12 atoms): 36 s on 8 vCPUs (AMD EPYC).", "HSE06 single point of a reference in our DFT code, 2 runs (2 to 4 atoms): 10 to 20 s each on 8 vCPUs (AMD EPYC).", "r²SCAN single point, with a search for lower states, in our DFT code, 5 runs (96 atoms): 55 to 106 s each on 8 vCPUs (AMD EPYC, Intel Xeon).", "r²SCAN single point of a reference in our DFT code, 2 runs (2 to 4 atoms): 3 to 9 s each on 8 vCPUs (AMD EPYC).", "G₀W₀ of the host in our DFT code (12 atoms): 18 s on 16 vCPUs (AMD EPYC).", "G₀W₀ of a doped supercell in our DFT code, 4 runs (96 atoms): 92 to 101 s each on 16 vCPUs (Intel Xeon)."]}